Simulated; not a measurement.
{"formula": "Pt3Sb", "space_group": "I4/mmm", "property": "Bader charges", "method": {"name": "r²SCAN, with Bader's analysis of the density", "program": "our DFT code", "known_error": "In our tests on over 100 crystals, our DFT code's and VASP's mean charges of an element differed by 0.01 e in the median, and by about 0.3 e at most, in perchlorates, where our DFT code's match a calculation with all the electrons."}, "notes": ["Sites are numbered by element in the order of the structure's list, and are given only where an element's atoms differ by 0.05 e or more.", "A Bader charge is not an oxidation state: in a salt it's usually smaller, and in an alloy it also counts how the atoms share the space.", "Our own script averages the atoms' charges, and gives any maximum of the density on a bond between two like atoms of a non-metal or metalloid to those atoms.", "Electrons between the atoms, as in an electride, count as an atom's unless the density has a maximum there.", "The values leave out spin–orbit coupling."], "caution": "The crystal's structure or ground state is in some doubt; see the notes after the results.", "structure": {"cell": {"a": 3.951, "c": 17.229}, "sites": [["Pt", "4c", 0, 0.5, 0], ["Pt", "4d", 0, 0.5, 0.25], ["Pt", "4e", 0, 0, 0.1135], ["Sb", "4e", 0, 0, 0.3641]], "relaxed_in": "r²SCAN", "starting_structure": "a calculated one from the Materials Project"}, "values": {"mean_charges_e": {"Pt": -0.34, "Sb": 1.03}, "charges_of_unlike_sites_e": {"Pt1": -0.21, "Pt2": -0.43, "Pt3": -0.39}, "mean_basin_volumes_Å3": {"Pt": 17.3, "Sb": 15.4}}, "ground_state": {"method": "r²SCAN", "program": "our DFT code", "energy_above_hull_meV_per_atom": 79, "magnetic_order": "none"}, "notes_on_the_results": {"notes": ["The remaining notes are on the crystal's structure and ground state.", "Learned potentials relaxed some other structures of this formula and put them higher, and DFT didn't calculate them, so one may still be lower.", "Spin–orbit coupling takes the ground state's density of states at the Fermi level from 0.13 to 0.18 per eV per atom."]}, "run_times": {"this_property": ["Our DFT code, r²SCAN single point with Bader charges (8 atoms, 675 k-points): 38 s on 4 vCPUs (Intel Xeon)."]}}